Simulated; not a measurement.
{"formula": "Ba2SeS", "space_group": "R-3m", "property": "point defect", "of": {"defect": "interstitial H"}, "method": {"name": "DD-RSH-CAM supercell at one k-point, with the atoms held where r²SCAN+rVV10 left them after a search in PBEsol, and corrected for its size", "program": "VASP 6.6.1, with our DFT code for the band gap and the permittivities, and pydefect 0.10.1 for the correction", "known_error": "Hydrogen's levels were 0.13 eV from measured ones on average in eight semiconductors."}, "notes": ["Charges from +1 to −1 were calculated, in a supercell of 48 atoms whose images lie 12.2 Å apart. There, at one mean-value k-point, away from Γ, VASP relaxed eleven defect structures with PBEsol, and then, with r²SCAN+rVV10, the best at each charge that the defect held. A relaxation stops, often at its first step in the second functional, once it is predicted to gain under 4 meV more in the first or 8 meV in the second, and that gain is counted. One that runs out of steps may have up to 50 meV left. The size correction (after Kumagai and Oba) uses a static permittivity of 12.3 to 12.4 by axis.", "VASP then ran DD-RSH-CAM on four of the defect's structures and on the perfect cell, with the atoms held. Those are the states that were stable in r²SCAN or might become so, and the hybrid hasn't tested any other charge. The valence-band top is the perfect cell's highest level, moved by r²SCAN's step from its k-point to the true top, and the gap of 3.6 eV is DD-RSH-CAM's by our DFT code. DD-RSH-CAM's share of exact exchange falls from 100% at short range to 22% at long range, which is the inverse of the crystal's electronic permittivity, and is half way between at 0.4 Å.", "Only its likeliest places were calculated, so a lower one may have been missed. Only the nearest neighbours are listed, so longer bonds may be left out.", "The remaining notes are on the crystal's structure and ground state.", "The gap in r²SCAN+rVV10 is typically 20 to 30% too narrow, by our tests."], "structure": {"cell": {"a": 4.595, "c": 22.526}, "sites": [["Ba", "6c", 0, 0, 0.2473], ["Se", "3a", 0, 0, 0], ["S", "3b", 0, 0, 0.5]], "relaxed_in": "r²SCAN+rVV10", "starting_structure": "a calculated one from the Alexandria database"}, "values": {"host_band_gap_eV": 3.59, "stable_charges": [1, -1], "transition_levels": [{"charges": "+1/-1", "above_valence_band_eV": 2.41, "below_conduction_band_eV": 1.18}]}, "ground_state": {"method": "r²SCAN+rVV10", "program": "our DFT code", "energy_above_hull_meV_per_atom": 4, "magnetic_order": "none"}, "notes_on_the_results": {"notes": ["As the Fermi level rises through the gap, the defect's charge goes from +1 to −1. (+1/−1) lies 2.41 eV above the valence-band top and 1.18 eV below the conduction-band bottom. It takes more than one electron at once (negative U), and there the charge 0 lies 0.74 eV higher.", "Counting from the valence-band top, the study from r²SCAN+rVV10's energies, in HSE06's gap of 2.9 eV, has (+1/−1) at 1.82 eV. That puts (+1/−1) 1.08 eV below HSE06's conduction-band bottom.", "At a charge of +1, it has 1 S at 1.36 Å. At a charge of −1, it has 4 Ba at 2.59 Å, 3 S at 3.02 Å and 1 Se at 3.03 Å."]}, "run_times": {"this_property": ["Our DFT code, r²SCAN DFPT permittivity and Born charges with their ground state (4 atoms, 108 k-points, further k-points of its own for the field's response): 26 s on 4 vCPUs (AMD EPYC).", "Our DFT code, RPA@r²SCAN dielectric matrix at one q-point with its ground state (4 atoms, 4 k-points, 1,232 empty bands, 150 eV screening cutoff): 16 s on 16 vCPUs (Intel Xeon).", "Our DFT code, DD-RSH-CAM single point (4 atoms, 64 k-points): 12 s on 16 vCPUs (AMD EPYC).", "Our DFT code, r²SCAN single point, 2 runs (4 atoms): 4 s (64 k-points) and 5 s (256 k-points) on 4 vCPUs (AMD EPYC).", "Our DFT code, r²SCAN single point with band energies, 2 runs (4 atoms, 64 k-points): 5 s (bands at 9 k-points) and 6 s (bands at 48 k-points) on 4 vCPUs (AMD EPYC).", "Our DFT code, HSE06 single point (4 atoms, 64 k-points): 10 s on 16 vCPUs (Intel Xeon).", "Our DFT code, r²SCAN single point with band energies (4 atoms, 196 k-points, bands at 4 k-points): 10 s on 4 vCPUs (Intel Xeon).", "Our DFT code, r²SCAN DFPT Γ-point phonons, permittivity and Born charges with their ground state (4 atoms, 108 k-points, further k-points of its own for the field's response): 57 s on 4 vCPUs (Intel Xeon).", "pydefect, finite-size charge corrections, 18 runs: 2 to 3 s each on 4 vCPUs (AMD EPYC), summing to 37 s.", "Its runs, timed or not, include those on the perfect crystal, and the semilocal search for the defect's structures."]}}